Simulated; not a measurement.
{"formula": "Zn3BeSe4", "space_group": "P-43m", "property": "point defect", "of": {"defect": "Zn on Be's site"}, "method": {"name": "HSE06 supercell at one k-point, with the atoms held where r²SCAN left them after a search in PBEsol, and corrected for its size", "program": "VASP 6.6.1, with our DFT code for the band gap and the permittivities, and pydefect 0.10.1 for the correction"}, "notes": ["VASP then ran HSE06 on one of the defect's structures and on the perfect cell, with the atoms held. Those are the states that were stable in r²SCAN or might become so, and the hybrid hasn't tested any other charge. The valence-band top is the perfect cell's highest level, moved by r²SCAN's step from its k-point to the true top, and the gap of 3.0 eV is HSE06's by our DFT code.", "An electron that might trap itself beside it wasn't sought. Only the nearest neighbours are listed, so longer bonds may be left out.", "The remaining notes are on the crystal's structure and ground state.", "The gap in r²SCAN is typically 20 to 30% too narrow, by our tests."], "caution": "Some of these results are doubtful; see the notes after them.", "structure": {"cell": {"a": 5.54}, "sites": [["Zn", "3c", 0, 0.5, 0.5], ["Be", "1a", 0, 0, 0], ["Se", "4e", 0.2367, 0.2367, 0.2367]], "relaxed_in": "r²SCAN", "starting_structure": "a calculated one, made by putting other elements into a structure from the Materials Project or the Crystallography Open Database and relaxing it with the learned potential PET-OMat"}, "values": {"host_band_gap_eV": 2.99, "stable_charges": [0], "transition_levels": []}, "ground_state": {"method": "r²SCAN", "program": "our DFT code", "energy_above_hull_meV_per_atom": 17, "magnetic_order": "none"}, "notes_on_the_results": {"notes": ["Charges from +2 to −2 were calculated, in a supercell of 48 atoms whose images lie 9.6 Å apart. There, at one mean-value k-point, away from Γ, VASP relaxed 17 defect structures with PBEsol, and then, with r²SCAN, the best at each charge that the defect held. A relaxation stops, often at its first step in the second functional, once it is predicted to gain under 4 meV more in the first or 8 meV in the second, and that gain is counted. One that runs out of steps may have up to 50 meV left. The size correction (after Kumagai and Oba) uses a static permittivity of 9.0.", "The defect is neutral at every Fermi level, with no level found in the gap. No positive state was found to be stable in the gap. No negative state was found to be stable in the gap.", "Counting from the valence-band top, the study from r²SCAN's energies, in the same gap, has no level in the gap.", "At a charge of 0, it has 4 Se at 2.45 Å, where Be had 4 Se at 2.27 Å.", "HSE06 often makes so wide a gap too narrow, by a few tenths of an eV or, in the widest, by over 2 eV, so levels may lie further from one edge or both than is given, and one just inside the true gap may be missed."], "on_the_method": {"known_error": "This sort of defect wasn't checked systematically, but donors' levels deeper than 0.1 eV were 0.3 eV from measured ones on average, and anion vacancies' 0.5 eV."}}, "run_times": {"this_property": ["Our DFT code, r²SCAN single point (8 atoms, 54 k-points): 6 s on 4 vCPUs (AMD EPYC).", "Our DFT code, HSE06 single point (8 atoms, 54 k-points): 13 s on 16 vCPUs (AMD EPYC).", "Our DFT code, r²SCAN single point with band energies (8 atoms, 108 k-points, bands at 4 k-points): 8 s on 4 vCPUs (AMD EPYC).", "Our DFT code, r²SCAN DFPT Γ-point phonons, permittivity and Born charges with their ground state (8 atoms, 5×5×5 k-mesh, further k-points of its own for the field's response): 22 s on 16 vCPUs (AMD EPYC).", "pydefect, finite-size charge corrections, 17 runs: 2 to 4 s each on 4 vCPUs (AMD EPYC), summing to 60 s.", "Its runs, timed or not, include those on the perfect crystal, and the semilocal search for the defect's structures."]}}